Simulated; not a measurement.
{"formula": "SrLaRu2Si2", "space_group": "P4mm", "property": "plasma frequency and Fermi velocity", "method": {"name": "r²SCAN", "program": "The DFT code and BoltzTraP2 26.3.1", "known_error": "In our tests on 28 metals, its plasma frequencies missed the measured ones by 13% in the median and were mostly too high, most of all in the magnets Fe and FeSn, at 1.7 and 2.6 times the measured."}, "notes": ["BoltzTraP2 interpolated the bands from 147 irreducible k-points. The sums over the Fermi surface are at 300 K, without spin–orbit coupling. The plasma frequency is Drude's, unscreened. All electrons are taken to have one mean free path λ, which isn't calculated. Correlations that make electrons heavier are left out."], "structure": {"cell": {"a": 4.264, "c": 7.435}, "sites": [["Sr", "1a", 0, 0, 0], ["La", "1b", 0.5, 0.5, 0.3805], ["Ru", "2c", 0.5, 0, 0.6746], ["Si", "1a", 0, 0, 0.5237], ["Si", "1b", 0.5, 0.5, 0.8266]], "relaxed_in": "r²SCAN", "starting_structure": "a calculated one from the Open Quantum Materials Database"}, "values": {"plasma_frequency_eV": 2.67, "rms_fermi_velocity_1e5_m_per_s": 3.18, "resistivity_times_mean_free_path_1e-16_ohm_m2": 23.5, "lowest_plasma_frequency_eV": 2.56, "highest_plasma_frequency_eV": 2.88, "resistivity_times_mean_free_path_along_best_axis_1e-16_ohm_m2": 19.7, "resistivity_times_mean_free_path_along_worst_axis_1e-16_ohm_m2": 26.1}, "ground_state": {"method": "r²SCAN", "program": "dft", "energy_above_hull_meV_per_atom": 54, "magnetic_order": "none"}, "notes_on_the_results": {"notes": ["The plasma frequency is 2.56 eV in the ab plane and 2.88 along c, with a root mean square of 2.67. On their own k-mesh, these sums have 0.61 states per eV and atom at the Fermi level.", "The resistivity times λ is 26.1 × 10⁻¹⁶ Ω m² in the ab plane and 19.7 along c, with a harmonic mean of 23.5."]}, "run_times": {"this_property": ["r²SCAN single point with band energies, 2 runs (6 atoms, 384 k-points): 17 s (bands at 65 k-points) and 20 s (bands at 147 k-points) on 4 vCPUs (AMD EPYC).", "r²SCAN single point with band energies (6 atoms, 384 k-points, bands at 320 k-points): 13 s on 16 vCPUs (AMD EPYC).", "BoltzTraP2, band interpolation and Boltzmann transport, 2 runs (6 atoms, 5 bands): 3 s (65 irreducible k-points) and 3 s (147 irreducible k-points) on 4 vCPUs (AMD EPYC).", "Together these used 6.3 vCPU-minutes."]}}